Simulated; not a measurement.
{"formula": "BeF2", "space_group": "P4_12_12", "property": "relaxed structure and formation energy", "method": {"name": "r²SCAN", "program": "dft", "known_error": "On oxides and halides in our tests, it missed measured formation enthalpies by 0.07 eV per atom and volumes by 1% on average. Its competing phases and elements may have used any of our builds. Put on one zero, their energies agreed within 0.13 meV per atom in nine of ten, but about one magnetic run in fifty ended in another state."}, "notes": ["The hull is built from a list of measured and predicted phases of these elements, in the same method. Most of those were relaxed by a learned potential and then loosely by DFT, which in a few left the potential's cell as it was.", "The formation energy is relative to hcp Be and F₂ molecules.", "The gap of a halide in r²SCAN is typically 25 to 35% too narrow, by our tests."], "structure": {"cell": {"a": 4.695, "c": 6.354}, "sites": [["Be", "4a", 0.1845, 0.1845, 0], ["F", "8b", 0.132, 0.7669, 0.4431]], "relaxed_in": "r²SCAN", "before_relaxation": {"source": "a calculated one from the Materials Cloud three-dimensional crystals database, as copied in the data set Massive Atomic Diversity", "space_group": "P4_12_12", "cell": {"a": 4.829, "c": 6.645}, "sites": [["Be", "4a", 0.1984, 0.1984, 0], ["F", "8b", 0.1055, 0.761, 0.4296]]}}, "values": {"formation_energy_eV_per_atom": -3.497, "energy_above_hull_meV_per_atom": 6, "cohesive_energy_eV_per_atom": 5.35, "band_gap_eV": 9.22, "gap_is_direct": true, "least_direct_gap_eV": 9.22, "density_g_per_cm3": 2.23, "volume_Å3_per_atom": 11.67, "magnetic_order": "none", "dimensions_of_bonding": 3, "is_polar": false, "nearest_neighbours_Å": {"Be–F": 1.55}, "neighbours": {"Be": "4 F at 1.55 Å [BeF₄ tetrahedron]", "F": "2 Be at 1.55 Å (139° apart)"}, "shortest_distances_of_other_pairs_Å": {"Be–Be": 2.9}, "lowest_mixture_of_other_formulas": [{"formula": "BeF4", "space_group": "Pnma", "share_of_atoms": 0.833, "formation_energy_eV_per_atom": -1.757, "structure_is_from": "the Materials Project"}, {"formula": "Be", "share_of_atoms": 0.167}], "energy_above_that_mixture_meV_per_atom": -2033}, "measured": ["Measured on BeF2 (phase not stated): cohesive energy 5.187 eV per atom.", "Measured on BeF2 (phase not stated): cohesive energy 359.4 kcal/mol (experimental atomization energy per formula unit).", "Measured on BeF2 (phase not stated): cohesive energy 1502 kJ/mol (atomization energy of the solid, per formula unit).", "Measured on BeF2 (amorphous, glass): density 1.99 g/cm³.", "Measured on BeF2 (amorphous): density 1.98 g/cm³.", "Measured on BeF2 (amorphous): density 1.986 g/cm³ (298 K).", "Measured on BeF2 (phase not stated): formation enthalpy -1027 kJ/mol (298 K).", "Measured on BeF2 (phase not stated): formation enthalpy -1026.8 kJ/mol (298 K).", "Measured on BeF2 (P6222): volume 12.43 Å³/atom (diffraction)."], "notes_on_the_results": {"notes": ["DFT reaches this structure both by itself and after a learned potential has taken the relaxation's first steps. No distortion of lower symmetry was looked for, except any that an order of spins or orbitals brings, so the crystal may be unstable against one.", "Through its 4 F, Be shares corners with 4 Be (Be–F–Be 139°).", "The crystal lies 6 meV per atom above another structure of this formula, a measured one (COD 4324085) in space group P3_121. That structure has a formation energy of −3.503 eV per atom and 11.0 Å³ per atom, and is listed with 9 atoms in its primitive cell. On its own mesh of k-points, that structure's gap is 9.4 eV in r²SCAN.", "No moments survive from a start with parallel spins.", "The band gap is direct, at Γ."]}, "run_times": {"relaxation_and_ground_state": ["r²SCAN single point, 3 runs (12 atoms): from 11 s (64 k-points, spin-polarised) to 13 s (256 k-points) on 4 vCPUs (AMD EPYC), summing to 36 s.", "r²SCAN relaxation, 2 runs (12 atoms): 9 s (64 k-points, 5 steps) and 10 s (36 k-points, 7 steps) on 4 vCPUs (AMD EPYC).", "r²SCAN single point with band energies, 2 runs (12 atoms, 64 k-points): 6 s (bands at 3 k-points) and 12 s (bands at 66 k-points) on 4 vCPUs (AMD EPYC).", "Together these used 4.9 vCPU-minutes."]}}